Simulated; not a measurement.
{"formula": "Pd3Si", "space_group": "Pnma", "property": "relaxed structure and ground state", "method": {"name": "r²SCAN+D3", "program": "dft", "in_general": "The crystal is relaxed with density functional theory in a plane-wave PAW code, using r²SCAN+D3, with spin. That is r²SCAN, a meta-GGA functional, with the D3(BJ) correction for dispersion forces. DFT starts from a learned potential's guess (PET-MAD or PET-OMat) where that lies near the starting structure, and from the starting structure too where the guess goes far. A few collinear magnetic orders are tried wherever a moment survives, and the relaxation keeps the starting symmetry unless such an order lowers it. All this is at 0 K, for perfectly ordered crystals, without zero-point energy, spin–orbit coupling or a Hubbard U. D3 adds an attraction between pairs of atoms, whose strength goes by their elements and their numbers of neighbours. It is used with Becke–Johnson damping and without its three-body term. D4 has one, but its pair terms differ too, since they depend on charges and have other fitted numbers. In the binding between layers, chains or molecules, that difference outweighed the triples in about half of 38 crystals that we compared. For some elements the pairs' strength can change abruptly with the number of neighbours, which put steps of up to 75 meV per atom in the energies of their measured crystals as we scaled the cells. Such steps turned up with Cr, Mn, Fe, Co, Ni, Ge, Mo, Tc, Ru, Pd, In, Sn, W, Re, Tl and Pb, though seldom with some of them."}, "notes": ["The dispersion term of r²SCAN+D3 can change abruptly with an atom's number of neighbours. As we scaled measured crystals' cells, this put steps of up to 2 meV per atom in the energies of some with Pd. We didn't check this crystal or its elements' references for such a step. One could make its cell and energy wrong."], "structure": {"cell": {"a": 5.776, "b": 7.518, "c": 5.249}, "sites": [["Pd", "4c", 0.0052, 0.25, 0.0959], ["Pd", "8d", 0.1791, 0.0515, 0.6768], ["Si", "4c", 0.3951, 0.25, 0.9697]], "relaxed_in": "r²SCAN+D3", "starting_structure": "a calculated one from the Materials Project", "before_relaxation": {"space_group": "Pnma", "cell": {"a": 5.823, "b": 7.556, "c": 5.292}, "sites": [["Pd", "4c", 0.0054, 0.25, 0.0965], ["Pd", "8d", 0.1783, 0.0521, 0.6769], ["Si", "4c", 0.394, 0.25, 0.9701]]}}, "values": {"volume_Å3_per_atom": 14.24, "density_g_per_cm3": 10.12, "formation_energy_eV_per_atom": -0.627, "band_gap_eV": 0.0, "magnetic_order": "none"}, "notes_on_the_results": {"notes": ["Relaxed Pd₃Si: space group Pnma, 16 atoms in the primitive cell, 14.24 Å³ per atom, 10.12 g/cm³", "Neighbours: Pd1 has 2 Si at 2.35 and 2.37 Å (122° apart) and 8 Pd at 2.77 to 2.94 Å. Pd2 has 3 Si (1 at 2.35, 1 at 2.48 and 1 at 2.55 Å) and 10 Pd at 2.77 to 2.99 Å. Si has 8 Pd at 2.35 to 2.55 Å. The shortest Si–Si distance is 3.70 Å.", "DFT ends in this structure both from the starting structure and from a learned potential's guess.", "Formation energy: −0.627 eV per atom, from fcc Pd (space group Fm-3m, ferromagnetic in r²SCAN+D3, unlike the real metal; the moments lower it by about 10 meV per atom) and Si (space group Fd-3m).", "Magnetism: no moments. No lower state came from starting with parallel spins.", "Band gap (r²SCAN+D3): none, so it is a metal. Its electrons could fill whole bands, but these overlap the next by at least 0.72 eV. The density of states at the Fermi level, averaged over about 0.1 eV, is 0.20 per eV per atom."]}, "run_times": {"this_calculation": ["r²SCAN+D3 single point, 3 runs (16 atoms): from 17 s (144 k-points, light settings) to 35 s (54 k-points, spin-polarised) on 4 vCPUs (AMD EPYC), summing to 85 s.", "r²SCAN+D3 single point, 3 runs (16 atoms): from 15 s (144 k-points, spin-polarised, light settings) to 23 s (420 k-points) on 16 vCPUs, summing to 59 s.", "r²SCAN+D3 relaxation, 3 runs (16 atoms): from 7 s (72 k-points, 4 steps) to 15 s (180 k-points, 7 steps) on 16 vCPUs (AMD EPYC), summing to 30 s.", "r²SCAN+D3 single point with band energies (16 atoms, 200 k-points, bands at 180 k-points): 16 s on 16 vCPUs (AMD EPYC).", "s-dftd3, D3 dispersion energies at several volumes (16 atoms): 1 s on 4 vCPUs (AMD EPYC).", "Together these used 34 vCPU-minutes."]}}